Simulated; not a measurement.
{"formula": "Sr4Fe3WO12", "space_group": "P4/mmm", "property": "magnetic ground state among collinear orders", "method": {"name": "r²SCAN+U (U = 2.5 eV on Fe and 3 eV on W)", "program": "dft", "known_error": "On oxides and halides with a U in our tests, it told rightly whether a magnet has a net moment or is an antiferromagnet in 158 of 184, missed measured ordered moments by 0.3 μB on average, and gave an order to 10 of 11 that really have none. Its competing phases and elements may have used any of our builds. Put on one zero, their energies agreed within 0.13 meV per atom in nine of ten, but about one magnetic run in fifty ended in another state."}, "notes": ["The moments are spins alone, and a site's is that within a sphere whose radius is about 0.4 of its atom's shortest bond.", "A label such as Fe1 counts that element's sites, in the structure's order.", "The values with spin–orbit coupling rest on a further run, with no atom moved and the spins started along c. All the others leave it out.", "In our tests on oxides, the gap in r²SCAN with a U missed measured ones by 0.5 eV on average, and was about as often too wide as too narrow."], "caution": "Some of these results are doubtful; see the notes after them.", "structure": {"cell": {"a": 5.522, "c": 7.943}, "sites": [["Sr", "4i", 0, 0.5, 0.2348], ["Fe", "1a", 0, 0, 0], ["Fe", "1b", 0, 0, 0.5], ["Fe", "1c", 0.5, 0.5, 0], ["W", "1d", 0.5, 0.5, 0.5], ["O", "2g", 0, 0, 0.2472], ["O", "2h", 0.5, 0.5, 0.2604], ["O", "4j", 0.2577, 0.2577, 0], ["O", "4k", 0.2563, 0.2563, 0.5]], "relaxed_in": "r²SCAN+U (U = 2.5 eV on Fe and 3 eV on W)", "starting_structure": "a guess, made by putting other elements into another crystal's structure, and relaxing or resizing it with learned potentials"}, "values": {"magnetic_order": "ferrimagnetic", "kind_of_order_is_decided_in_this_method": true, "net_moment_μB_per_formula_unit": 4.0, "magnetisation_T": 0.19, "site_moments_μB": {"Fe1": 3.82, "Fe2": -3.99, "Fe3": 3.56, "O2": 0.08, "O3": 0.11, "O4": -0.08}, "with_spin_orbit": {"sizes_of_spin_moments_μB": {"Fe": {"from": 3.56, "to": 3.99}}, "net_spin_moment_μB_per_formula_unit": 4.0}, "without_it_on_the_same_k_points": {"sizes_of_spin_moments_μB": {"Fe": {"from": 3.56, "to": 3.99}}, "net_spin_moment_μB_per_formula_unit": 4.0}, "list_of_orders": [{"order": "the ground state's order (spins opposed in none of the Fe1–Fe3 pairs at 3.91 Å, all of the Fe1–Fe2 pairs at 3.96 Å and none of the Fe1–Fe1 pairs at 5.53 Å)", "energy_meV_per_magnetic_atom": -36}, {"order": "spins opposed in none of the Fe1–Fe3 pairs at 3.91 Å, half of the Fe1–Fe2 pairs at 3.96 Å and none of the Fe1–Fe1 pairs at 5.53 Å", "energy_meV_per_magnetic_atom": -25}, {"order": "spins opposed in half of the Fe1–Fe3 pairs at 3.91 Å, all of the Fe1–Fe2 pairs at 3.96 Å and half of the Fe1–Fe1 pairs at 5.53 Å", "energy_meV_per_magnetic_atom": -25}, {"order": "parallel spins", "energy_meV_per_magnetic_atom": 0}, {"order": "spins opposed in all of the Fe1–Fe3 pairs at 3.91 Å, all of the Fe1–Fe2 pairs at 3.96 Å and none of the Fe1–Fe1 pairs at 5.53 Å", "energy_meV_per_magnetic_atom": 58}]}, "ground_state": {"method": "r²SCAN+U", "program": "dft", "energy_above_hull_meV_per_atom": 3}, "notes_on_the_results": {"notes": ["By their coarse meshes of k-points, the list's energies can be several meV off.", "Spins are parallel out to 3.90 Å, and opposed in all of the Fe1–Fe2 pairs at 3.97 Å and in none of the Fe1–Fe1 pairs at 5.52 Å. The pairs that O bridges at over 140° are Fe–O–Fe at 3.90 Å (180°), all parallel; and Fe–O–Fe at 3.97 Å (180°), all opposed.", "This is the lowest state found from 13 collinear starts. The list's distances and energies, per Fe, are from rougher runs with fewer k-points, on the structure relaxed from parallel spins. With the two compared states relaxed and with the full k-points, this state lies 41 meV per Fe below parallel spins. The list leaves out further states, from −18.1 up. In the list, the states at 0 and +58 are metals.", "The electrons with a U may settle in several states, and this is the lowest that a search found in this cell."]}}